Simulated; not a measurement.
{"material": "amorphous In₈₀W₂₀ oxide", "family": "amorphous oxide semiconductors", "design": {"base": "In", "second": "W", "second_percent": 20, "third": null, "third_percent": 0, "fourth": null, "fourth_percent": 0}, "nominal_atomic_percent": {"In": 28.57, "O": 64.29, "W": 7.14}, "method": "One cell of this glass, which learned potentials quenched from the melt and DFT then relaxed. One cell's values scatter about the glass's. Springs kept the hot anions from pairing. So fast a quench leaves more disorder than a real glass has, and the composition may really crystallise or unmix. VASP then calculated the cells in r²SCAN+rVV10 at one k-point, without spin. A cell counts as relaxed if no force is over 0.15 eV/Å. A learned potential proposes how the ions follow a strain or a field, and directions in which it slides are pinned. That can leave one cell's modulus a fifth too high. The moduli are Voigt's averages, an upper bound. Neighbours are counted within 1.32 times the cation's usual distance to its three nearest anions, and their means are over the cations. The mean bond length averages each kind of bond's median. The formation energy is from the elements' crystals and molecules, whose runs had their own cutoff and k-meshes, with no correction. The electrons' responses are plain r²SCAN's. ε∞ is from our DFT code, by perturbation theory on a 3×3×3 mesh, with the cells as VASP had relaxed them. The ions' part of κ is VASP's, with Born charges from a finite field at one k-point. The spectrum is VASP's, of independent electrons on a 3×3×3 mesh, with the empty bands raised by HSE06's shift. Tauc's line is fitted where α is 30,000 to 200,000 per cm, and no gap is given where it ends well below the cells' lowest transitions. The index is at 633 nm, from our DFT code's ε∞, with that spectrum's dispersion.", "check_against_measurements": {"summary": "Against measurements on dense films and bulk glasses of oxides and oxynitrides, this method's mean error, and its root-mean-square error in a change, were: density 1% low and 5% (45 cases); Young's modulus 18% low and 21% (29 cases); index 1% high and 3% (34 cases); dielectric constant κ 3% low and 37% (76 cases); Tauc gap 13% low and 23% (31 cases, and 1 with no value). Over amorphous materials of all sorts, they were 1% high and 2% for 50 bond lengths, and 1% high and 13% for 53 coordination numbers. No formation energy or thermal conductivity was compared. Those cases had ε∞ from VASP's finite field at one k-point, so the index and κ with our DFT code's ε∞ haven't been compared with measurements.", "properties": {"density": {"bar": "met", "least_change_taken_as_resolved": "12%"}, "Young's modulus": {"bar": "missed, with an error in a change of 21% (23% among films), against a bar of 11% and 64% for predicting no change", "least_change_taken_as_resolved": "26%"}, "refractive index": {"bar": "missed, with an error in a change of 4.1% among films, against a bar of 3.5% and 19% for predicting no change", "least_change_taken_as_resolved": "7%"}, "dielectric constant κ": {"bar": "missed, with an error in a change of 37% (45% among films), against a bar of 15% and 90% for predicting no change", "least_change_taken_as_resolved": "57%"}, "mean bond length": {"bar": "missed, with an error in a change of 2.7% among films, against a bar of 2% and 22% for predicting no change", "least_change_taken_as_resolved": "4%"}, "mean coordination number": {"bar": "missed, with an error in a change of 13% (15% among films), against a bar of 10% and 69% for predicting no change", "least_change_taken_as_resolved": "17%"}}}, "atoms_in_the_cell": {"In": 28, "O": 63, "W": 7}, "density_g_per_cm3": 7.003, "youngs_modulus_gpa": 93.281, "mean_coordination": 5.657, "mean_bond_length_angstrom": 2.109, "formation_energy_ev_per_atom": -1.924, "static_dielectric_constant": 15.902, "refractive_index": 2.157, "tauc_gap_ev": 3.221, "bulk_modulus_gpa": 89.294, "shear_modulus_gpa": 35.177, "electronic_dielectric_constant": 4.417, "hse06_gap_between_levels_at_gamma_ev": 3.018, "failures": [], "structure_from_the_learned_potential": {"cubic_cell_side_angstrom": 10.986, "positions_angstrom": {"In": [[5.329, 2.907, 3.808], [9.307, 2.33, 1.369], [7.594, 2.624, 9.833], [7.707, 0.394, 5.888], [6.136, 8.48, 5.886], [0.131, 6.6, 3.687], [3.782, 5.798, 6.326], [9.941, 8.803, 6.391], [4.155, 2.701, 0.108], [0.603, 8.412, 10.168], [2.491, 8.614, 1.795], [5.042, 8.39, 10.954], [10.15, 5.141, 10.453], [10.108, 2.861, 7.434], [4.133, 0.46, 5.897], [2.993, 3.036, 7.791], [0.796, 10.975, 7.689], [0.688, 6.237, 7.622], [6.468, 3.157, 6.768], [1.997, 8.994, 5.059], [3.128, 1.014, 2.961], [3.061, 5.885, 10.162], [9.127, 10.876, 9.669], [1.518, 3.236, 5.031], [9.999, 10.334, 3.277], [3.154, 8.578, 7.969], [1.113, 0.293, 0.613], [6.815, 5.375, 0.135]], "O": [[4.651, 4.065, 6.95], [1.964, 4.643, 6.54], [8.44, 2.392, 6.162], [8.51, 5.214, 6.214], [9.338, 5.452, 3.723], [5.956, 3.536, 10.712], [5.942, 1.55, 5.394], [8.272, 6.186, 9.733], [4.989, 0.913, 10.316], [8.564, 4.017, 0.269], [10.194, 6.595, 1.114], [2.64, 4.997, 1.104], [6.379, 7.026, 4.313], [7.063, 10.28, 9.337], [0.42, 10.727, 9.757], [5.997, 9.691, 3.897], [10.462, 3.6, 5.381], [9.404, 8.777, 10.537], [3.117, 3.844, 9.647], [5.841, 1.175, 2.57], [2.914, 10.624, 1.427], [7.505, 7.258, 1.179], [8.166, 0.269, 3.76], [5.151, 6.443, 10.422], [4.029, 7.885, 6.041], [2.504, 10.199, 6.771], [2.914, 6.527, 8.133], [9.713, 10.622, 7.538], [6.049, 5.075, 2.19], [0.53, 9.163, 1.138], [4.091, 5.368, 4.199], [10.232, 4.759, 8.3], [6.709, 6.96, 7.39], [9.527, 1.975, 9.184], [7.42, 4.253, 8.309], [5.877, 9.791, 1.168], [1.225, 4.747, 3.375], [1.127, 2.027, 7.125], [6.697, 1.533, 8.178], [1.395, 2.259, 3.158], [4.551, 9.462, 9.174], [2.085, 2.205, 0.644], [8.361, 9.743, 1.82], [4.471, 7.546, 2.146], [8.735, 2.895, 3.257], [0.464, 7.297, 5.728], [1.916, 7.669, 3.475], [3.864, 2.925, 2.256], [4.038, 1.187, 7.898], [9.527, 7.221, 7.698], [8.118, 1.057, 0.243], [10.575, 0.774, 1.9], [2.847, 7.999, 10.796], [3.43, 2.252, 4.889], [6.824, 4.058, 4.721], [9.805, 8.185, 3.057], [3.335, 10.408, 4.238], [0.822, 6.291, 9.852], [5.666, 10.306, 6.906], [0.062, 3.784, 1.025], [8.033, 9.317, 5.776], [0.984, 8.568, 8.129], [0.108, 10.046, 5.031]], "W": [[8.134, 5.991, 7.862], [8.779, 4.032, 4.631], [9.097, 8.046, 1.235], [6.722, 10.577, 2.578], [1.661, 3.693, 1.856], [5.554, 0.124, 8.814], [5.242, 6.296, 3.186]]}}, "structure_relaxed_by_dft": {"cubic_cell_side_angstrom": 10.932, "positions_angstrom": {"In": [[5.295, 2.937, 3.807], [9.258, 2.329, 1.394], [7.548, 2.592, 9.817], [7.7, 0.378, 5.91], [6.119, 8.418, 5.848], [0.124, 6.552, 3.631], [3.77, 5.766, 6.297], [9.893, 8.744, 6.359], [4.117, 2.678, 0.089], [0.601, 8.387, 10.108], [2.495, 8.606, 1.797], [5.032, 8.358, 10.904], [10.103, 5.109, 10.431], [10.049, 2.846, 7.416], [4.137, 0.44, 5.841], [2.98, 3.012, 7.742], [0.766, 10.91, 7.598], [0.671, 6.191, 7.571], [6.433, 3.127, 6.756], [2.008, 8.913, 5.041], [3.205, 0.999, 2.888], [3.037, 5.863, 10.106], [9.069, 10.818, 9.636], [1.503, 3.187, 5.013], [9.97, 10.274, 3.279], [3.135, 8.547, 7.923], [1.097, 0.312, 0.594], [6.768, 5.345, 0.121]], "O": [[4.64, 4.061, 6.963], [1.95, 4.618, 6.506], [8.406, 2.396, 6.128], [8.483, 5.218, 6.178], [9.295, 5.402, 3.658], [5.889, 3.532, 10.609], [5.935, 1.53, 5.373], [8.236, 6.171, 9.712], [5.003, 0.903, 10.294], [8.502, 3.998, 0.299], [10.159, 6.564, 1.156], [2.613, 5.016, 1.097], [6.407, 6.993, 4.274], [7.035, 10.16, 9.297], [0.416, 10.667, 9.68], [5.948, 9.657, 3.889], [10.411, 3.584, 5.347], [9.359, 8.722, 10.469], [3.066, 3.829, 9.59], [5.721, 1.186, 2.573], [2.937, 10.581, 1.343], [7.446, 7.217, 1.183], [8.122, 0.277, 3.74], [5.123, 6.421, 10.336], [4.001, 7.849, 5.971], [2.519, 10.17, 6.729], [2.894, 6.506, 8.083], [9.604, 10.606, 7.476], [6.032, 5.012, 2.171], [0.519, 9.138, 1.151], [4.097, 5.33, 4.188], [10.152, 4.743, 8.268], [6.66, 6.917, 7.362], [9.499, 1.973, 9.186], [7.403, 4.225, 8.287], [5.841, 9.764, 1.174], [1.249, 4.712, 3.382], [1.122, 2.01, 7.078], [6.725, 1.483, 8.132], [1.415, 2.213, 3.136], [4.508, 9.421, 9.141], [2.077, 2.187, 0.615], [8.312, 9.694, 1.809], [4.462, 7.511, 2.132], [8.591, 2.86, 3.256], [0.456, 7.24, 5.678], [1.915, 7.613, 3.439], [3.816, 2.976, 2.233], [4.062, 1.183, 7.868], [9.49, 7.205, 7.694], [8.052, 1.035, 0.286], [10.508, 0.767, 1.892], [2.821, 7.977, 10.727], [3.438, 2.253, 4.886], [6.766, 4.083, 4.741], [9.737, 8.15, 3.082], [3.295, 10.341, 4.173], [0.804, 6.274, 9.796], [5.645, 10.226, 6.875], [0.069, 3.751, 1.027], [8.009, 9.246, 5.71], [0.95, 8.55, 8.041], [0.136, 10.025, 5.051]], "W": [[8.105, 5.964, 7.842], [8.721, 4.015, 4.617], [9.041, 8.017, 1.237], [6.682, 10.556, 2.58], [1.683, 3.676, 1.864], [5.534, 0.102, 8.78], [5.247, 6.26, 3.164]]}}, "run_times": ["melt and quench on the learned potential PET-MAD-S 1.6, 6 runs (98 atoms): 2,209 to 6,097 s each on 16 vCPUs (AMD EPYC, Intel Xeon).", "r²SCAN response to a field in our DFT code, 4 runs (98 atoms): 31 to 35 s each on one H100."]}